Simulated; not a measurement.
{"formula": "Sc3Zr2", "space_group": "C2/m", "property": "magnetic moments under pressure", "method": {"name": "r²SCAN, from cells of slightly less and more volume with the shape and atoms relaxed, at 0 K", "program": "dft", "known_error": "In our tests of r²SCAN on three strongly magnetic metals, the net moment's fall with pressure was within 12% of the measured one in two of them, but three times too small in YFe₂, and in 29 crystals whose d ln m/d ln V was 1 or more, another meta-GGA found no magnetic order in half, and typically differed by a factor of two in the rest."}, "notes": ["The remaining notes are on the crystal's structure and ground state.", "r²SCAN can give a metal moments that are too large, or that the real one lacks, and can choose the wrong order."], "caution": "The crystal's structure or ground state is in some doubt; see the notes after the results.", "structure": {"cell": {"a": 15.475, "b": 3.204, "c": 10.317, "beta": 108.88}, "sites": [["Sc", "4i", 0.0614, 0, 0.1608], ["Sc", "4i", 0.2457, 0, 0.7473], ["Sc", "4i", 0.3579, 0, 0.0678], ["Zr", "4i", 0.0478, 0, 0.6422], ["Zr", "4i", 0.35, 0, 0.5356]], "relaxed_in": "r²SCAN", "starting_structure": "a calculated one from the Alexandria database"}, "values": {"log_moment_slope_with_log_volume": 0.45, "hydrostatic_bulk_modulus_GPa": 67.2}, "ground_state": {"method": "r²SCAN", "program": "dft", "energy_above_hull_meV_per_atom": 36, "magnetic_order": "ferromagnetic", "kind_of_order_is_decided_in_this_method": false}, "notes_on_the_results": {"notes": ["With 2% less and more volume (steps of 0.02 in ln V), and the shape and atoms relaxed, in the same magnetic order, the pressure changes by +1.39 and −1.30 GPa, which is a bulk modulus of 67.2 GPa. Each 1% of volume changes a by 0.33%, b by 0.32% and c by 0.33%, and the angles too.", "The integral of the spin density's size, which is 0.30 μB per atom, changes by −0.96% when squeezed and by +0.85% when stretched, so d ln m/d ln V is 0.45. The net moment changes by −0.007 and +0.004 μB per formula unit.", "The remaining notes are on the crystal's structure and ground state.", "Another structure of this formula, one built by analogy with a form of Sc₃Hf₂, in space group C2/c, lies 17 meV per atom below the crystal.", "The magnetic order is undecided, since the lowest states are too close to rank with confidence."]}, "run_times": {"this_property": ["r²SCAN relaxation in a fixed cell, 7 runs (10 atoms, 400 k-points, spin-polarised): from 34 s (2 steps) to 1.9 min (4 steps) on 16 vCPUs, summing to 10 min."]}}